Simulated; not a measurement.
{"formula": "LaPd2SiH", "space_group": "Cmcm", "property": "band gap", "method": {"name": "HSE06, without phonons or spin–orbit coupling", "program": "dft", "known_error": "In our tests HSE06 closed several narrow gaps, of up to 0.3 eV, and an optical one of 0.75 eV. A zero can also be false where the real crystal has a lower symmetry."}, "structure": {"cell": {"a": 4.015, "b": 11.07, "c": 7.178}, "sites": [["La", "4c", 0, 0.4399, 0.25], ["Pd", "8f", 0, 0.1667, 0.0557], ["Si", "4c", 0, 0.7219, 0.25], ["H", "4a", 0, 0, 0]], "relaxed_in": "r²SCAN", "starting_structure": "a calculated one from the Alexandria database"}, "values": {"band_gap_eV": 0.0}, "ground_state": {"method": "r²SCAN", "program": "dft", "energy_above_hull_meV_per_atom": 0, "band_gap_eV": 0.0, "magnetic_order": "none"}, "run_times": {"this_property": ["HSE06 single point with band energies (10 atoms, 96 k-points, bands at 9 k-points): 37 s on 16 vCPUs (Intel Xeon).", "HSE06 single point (10 atoms, 96 k-points): 20 s on 16 vCPUs (Intel Xeon).", "Together these used 15 vCPU-minutes."]}}